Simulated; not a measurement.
{"formula": "VRuRhIr", "space_group": "Pmmm", "property": "optical response and colour of a metal", "method": {"name": "r²SCAN", "program": "dft", "known_error": "In our tests on 21 metals, its reflectance near 633 nm missed the measured one by 4 percentage points in the median, but by 19 to 28 in copper, TiN and AuAl₂, and in an earlier test by 38 in VN."}, "notes": ["The spectrum is that of independent particles, without local fields or spin–orbit coupling. The free electrons' damping isn't calculated, but taken as 0.1 eV. The transitions between bands are smeared by 0.1 eV, and their lifetimes, which would smooth peaks and dips, are left out.", "A reflectance is a flat surface's at normal incidence, and the colour is that of its mirror reflection in daylight. They and ε are means over polarisations. The film is free-standing and has that mean ε, and the sunlight is AM1.5G. The sphere is far smaller than the wavelength, and a value for a range is a mean over photon energy.", "The lowest plasmon is taken as the first energy at which ε₁ rises through zero with an ε₂ under 2, or under 5 if that zero is sharp. The strongest peak of energy loss can lie far higher. Over 8 eV ε₁ often grazes zero, so the plasmon can be many eV wide, and another zero could have counted. Its energy hasn't been tested against measurement."], "structure": {"cell": {"a": 3.775, "b": 3.784, "c": 3.794}, "sites": [["V", "1a", 0, 0, 0], ["Ru", "1f", 0.5, 0.5, 0], ["Rh", "1g", 0, 0.5, 0.5], ["Ir", "1d", 0.5, 0, 0.5]], "relaxed_in": "r²SCAN", "starting_structure": "a calculated one from the Alexandria database"}, "values": {"unscreened_plasma_energy_of_free_electrons_eV": 6.2, "least_unscreened_plasma_energy_over_polarisations_eV": 5.82, "polarisation_of_plasmon_and_onset": "along c", "lowest_plasmon_eV": 12.33, "interband_onset_eV": null, "reflectance_percent": {"450 nm": 74, "550 nm": 72, "633 nm": 69, "650 nm": 68}, "permittivity_at_633_nm": {"ε1": -1.2, "ε2": 54}, "interband_ε2": {"0.5 eV": 65, "0.75 eV": 54, "1 eV": 70, "1.25 eV": 69, "1.5 eV": 54, "2 eV": 54, "3 eV": 25, "5 eV": 7.5}, "plasmonic_quality_−ε1/ε2_at_633_nm": 0.02, "colour_CIELAB": {"L*": 88, "a*": -1, "b*": -2, "C*": 3}, "sunlight_absorbed_by_an_opaque_piece_percent": 28, "daylight_through_a_10_nm_film_percent": 6, "width_of_hyperbolic_range_eV": 0.0, "absorption_of_a_small_sphere_in_water_um2_per_um3": {"400 to 700 nm": 5.7, "700 to 1350 nm": 2.3}, "mean_interband_ε2_from_800_to_2500_nm": 62}, "ground_state": {"method": "r²SCAN", "program": "dft", "energy_above_hull_meV_per_atom": 15, "magnetic_order": "none"}, "notes_on_the_results": {"notes": ["The free electrons' plasma energy is 6.20 eV (5.8 along a, 6.1 along b and 6.6 along c). The plasmon is given for light polarised along c, where the crystal conducts best. That polarisation's ε₁ first rises through zero at 1.27 eV, but with an ε₂ of 47 that is too damped to count as a plasmon. The lowest zero that is sharp, or has little loss, is the plasmon at 12.33 eV.", "Up to 8 eV, the mean ε₂ of the transitions between bands has a local peak of 75 at 1.1 eV. For light polarised along c, the ε₂ of the transitions between bands is already over 1 at 0.3 eV, the lowest energy that is looked at, so no onset is given. A clear window, in which it stays under 1 just above the plasmon, is looked for only where the plasmon lies under 5 eV.", "The absorption of a small sphere of it in water has no strong, clear peak between 0.5 and 5 eV, but rises to 46 μm² per μm³ by 5 eV. The sphere's plasmon needs ε₁ near −3.5 and a small ε₂.", "From 1.27 eV to 1.92 eV, ε₁ is negative for one polarisation and positive for another, and that is the widest of several such stretches. But to count as hyperbolic it has to be larger in size than ε₂ in both, and no such range is 0.05 eV wide. Within that stretch it comes nearest at 1.40 eV, where ε is −13 + 66i along a, −9.1 + 64i along b and 5.9 + 50i along c."]}, "run_times": {"this_property": ["r²SCAN single point with independent-particle optics (4 atoms, 1,024 k-points, 71 bands, k·p interpolation between the k-points): 72 s on 4 vCPUs (AMD EPYC)."]}}